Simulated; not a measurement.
{"film": "amorphous In–Ga oxide (In:Ga = 1:1)", "defect": "one added H", "method": "Plane-wave PAW DFT in VASP 6.6.1, with the potentials In_d, Ga_d_GW, Zn, O and H, at 450 eV, in a periodic amorphous cell of about 72 metal atoms, made self-consistent at the one k-point (¼, ¼, ¼). Each run begins with a rough one in PBEsol, which in a charged cell gives a BRMIX warning, as it starts from neutral atoms. Every run is a single point at a structure that r²SCAN relaxed in our DFT code, in a cell that a learned potential had quenched. A defect's structure is a minimum from a search about one site. It needn't be the lowest there, nor its charge the stable one. The cell has one defect for about 100 O, and a uniform background cancels any charge. Its O are matched to the perfect film's by the least movement, which also names any vacant site, and a distance from the defect is from the nearest of that site and its H. The O K edge is the absorption of X-rays by one O's 1s electron, in the dipole approximation, as the mean of three polarisations. The cell is made self-consistent, without spin, with a whole 1s electron or half of one taken from that O and from the cell, in the meta-GGA r²SCAN or LAK. With that density held, the empty levels are found at four special k-points. A line's energy is its level, plus the cost in total energy of the whole hole in the same functional, plus one constant for each method, which puts crystalline ZnO's highest peak at 537.6 eV, the median of seven published spectra, which span 1.1 eV. Lines are Gaussians, 1 eV wide at half height, and there are no vibrations or excitations of a second electron. Everything is for 528 to 548 eV. The edge is where the cross-section first reaches 0.25 Mb, the mean energy is weighted by it, and a peak is a maximum that stands out by 3% of the highest. An initial-state shift is the depth of r²SCAN's 1s level with no hole, less the mean in the perfect cell. For that, the levels of the half of the atoms that lie furthest from the defect are aligned with the perfect cell's. The O is the hydroxyl's, or at a vacancy the one within 4 Å whose level the vacancy changes most, up or down. It's compared with the O at the same site of the perfect film. A film's spectrum would be the mean over all its O. The initial-state shifts aren't corrected for the charged defect's periodic images or background. In, Ga and Zn count as bonded to O within 2.65, 2.35 and 2.5 Å, and to H within 2.45, 2.2 and 2.25, and H to O within 1.3.", "film's_making": "The film is modelled by 8 cubic, periodic and stoichiometric cells of 180 atoms, with no surface and no hydrogen of their own. A learned potential cooled each from a melt, at 10 K/ps from 1,900 to 700 K, at no pressure. r²SCAN relaxed the cells to zero pressure, though a cube keeps a shear stress of about 1 GPa, and aged them: it put a vacancy (neutral, and +2) or a proton at each O, or a hydride beside each metal atom, relaxed, undid that and relaxed again, and kept any form that was over 0.04 eV lower with no O–O or metal–metal bond. A wider search can still find lower ones. A sputtered or ALD film isn't made so, and its structure may differ.", "known_errors": "At three sites in r²SCAN with a whole hole, a 3×3×3 mesh in place of the four k-points changed the cross-section by 1% on average, and moved the edge and peaks by at most 0.1 eV, though a faint peak can come or go. No larger cell was tried, and no second code has repeated a spectrum.", "lab_check": "Six measured peaks of crystalline β-Ga₂O₃, In₂O₃ and Mg(OH)₂ were compared with our nearest ones. On the scale that we had fixed beforehand, from the highest peaks of ZnO and MgO, r²SCAN's with a whole hole were 1.0 eV off on average, or 30% of the peaks' spacing, which misses our bar of 15%. That matched different peaks of MgO, so after seeing the spectra we set the scale here on ZnO alone. On it the miss is 0.5 eV (15%) with a whole hole in either functional, which is no fresh test. Half a hole does as well on the oxides, but gives no separate first peak in the hydroxide. The heights weren't checked, and we found no measured spectrum of a film like these or of a defect.", "series": "O K edges: added H atoms in amorphous In–Ga oxide (In:Ga = 1:1)", "cell": {"name": "cell 5, site 135", "atoms_with_no_defect": "In36 Ga36 O108", "side_Å": 13.21, "film's_density_g/cm³": 6.02}, "charge": "+1", "hydrogen_is": "a hydroxyl", "atoms_within_4_Å_of_the_defect_or_described_below,_by_their_numbers_in_this_cell,_xyz_in_Å": "H 180: 0.00 0.00 0.00; O 145: 0.26 0.97 -0.19; O 164: -0.59 -1.48 -0.01; Ga 61: 0.10 -1.69 -1.72; In 17: 2.46 0.62 -0.36; O 156: 2.24 -0.99 0.88; In 9: -1.51 1.61 -1.38; In 5: -0.18 2.03 1.72; O 117: 1.69 -0.69 -1.98; O 135: -0.88 -0.42 -2.68; In 30: -2.72 -1.14 -0.05; Ga 70: 1.39 -0.99 2.52; O 169: -1.93 2.30 0.63; O 154: 1.34 0.93 2.61; O 170: -0.43 -1.33 2.79; Ga 41: -0.72 -2.86 1.55; O 149: -3.16 0.32 -1.55; In 24: 0.83 0.76 -3.45; O 165: -0.26 2.49 -2.88; O 176: 1.23 -3.14 1.97; O 85: 3.17 2.24 0.68; O 151: -2.62 -2.59 1.43; O 98: 0.68 3.78 1.03; O 91: -3.87 0.26 0.91", "O": "atom 145", "is": "a hydroxyl's O", "neighbours_(and_how_many_O_each_metal_has)": "In at 2.22 Å (5 O), In at 2.23 Å (5 O), In at 2.23 Å (6 O); H at 1.019 Å", "from_the_defect_Å": 1.02, "in_the_perfect_film": "In at 2.09 Å (5 O), In at 2.10 Å (6 O), In at 2.16 Å (5 O)", "moved_from_there_Å": 0.58, "initial-state_shift_in_r²SCAN_eV": 1.06, "of_which_the_change_from_the_perfect_film_eV": 1.5, "absorption_in_the_perfect_film": {"cross-section_in_Mb_at_every_0.5_eV_from_528_eV": {"r²SCAN, whole hole": "0.00 0.00 0.00 0.00 0.01 0.05 0.19 0.56 0.95 1.03 0.91 0.65 0.44 0.39 0.42 0.52 0.63 0.63 0.60 0.59 0.63 0.69 0.69 0.64 0.60 0.58 0.55 0.53 0.49 0.43 0.37 0.32 0.31 0.32 0.36 0.40 0.42 0.40 0.37 0.34 0.31", "r²SCAN, half a hole": "0.00 0.00 0.00 0.01 0.04 0.11 0.31 0.61 0.86 1.02 0.99 0.78 0.64 0.54 0.53 0.61 0.69 0.69 0.64 0.66 0.75 0.80 0.78 0.74 0.76 0.75 0.72 0.69 0.62 0.54 0.44 0.39 0.37 0.38 0.42 0.46 0.47 0.45 0.42 0.38 0.37", "LAK, whole hole": "0.00 0.00 0.00 0.00 0.01 0.06 0.23 0.64 0.95 0.94 0.83 0.60 0.42 0.39 0.43 0.54 0.62 0.63 0.60 0.58 0.61 0.64 0.64 0.60 0.57 0.56 0.54 0.52 0.49 0.43 0.37 0.32 0.31 0.33 0.37 0.39 0.40 0.38 0.36 0.34 0.31"}, "peaks_in_eV_(and_Mb)": {"r²SCAN, whole hole": "532.3 (1.03), 536.2 (0.64), 538.8 (0.70), 546.0 (0.42)", "r²SCAN, half a hole": "532.7 (1.05), 536.2 (0.70), 538.5 (0.80), 545.8 (0.47)", "LAK, whole hole": "532.2 (0.97), 536.3 (0.64), 538.6 (0.65), 545.8 (0.40)"}, "edge_eV": {"r²SCAN, whole hole": 531.11, "r²SCAN, half a hole": 530.88, "LAK, whole hole": 531.03}, "mean_energy_eV": {"r²SCAN, whole hole": 538.39, "r²SCAN, half a hole": 538.47, "LAK, whole hole": 538.37}}, "absorption_with_the_defect": {"cross-section_in_Mb_at_every_0.5_eV_from_528_eV": {"r²SCAN, whole hole": "0.00 0.00 0.00 0.00 0.00 0.00 0.00 0.00 0.01 0.06 0.25 0.66 0.88 0.80 0.65 0.47 0.36 0.39 0.61 0.90 1.08 1.11 1.10 1.18 1.20 1.12 0.96 0.84 0.70 0.53 0.42 0.36 0.33 0.34 0.38 0.39 0.41 0.41 0.36 0.30 0.28", "r²SCAN, half a hole": "0.00 0.00 0.00 0.00 0.00 0.00 0.00 0.01 0.04 0.12 0.34 0.62 0.81 0.91 0.75 0.48 0.34 0.36 0.48 0.55 0.64 0.73 0.84 1.05 1.35 1.47 1.40 1.33 1.19 0.97 0.74 0.55 0.47 0.47 0.48 0.50 0.52 0.50 0.43 0.37 0.37", "LAK, whole hole": "0.00 0.00 0.00 0.00 0.00 0.00 0.00 0.00 0.01 0.05 0.23 0.63 0.86 0.76 0.63 0.48 0.36 0.38 0.60 0.89 1.09 1.12 1.08 1.12 1.16 1.09 0.93 0.81 0.70 0.55 0.42 0.37 0.33 0.33 0.38 0.40 0.41 0.41 0.36 0.30 0.27"}, "peaks_in_eV_(and_Mb)": {"r²SCAN, whole hole": "534.0 (0.88), 539.9 (1.20), 546.2 (0.42)", "r²SCAN, half a hole": "534.5 (0.91), 540.4 (1.47), 546.0 (0.52)", "LAK, whole hole": "534.0 (0.86), 538.3 (1.13), 540.0 (1.16), 546.2 (0.42)"}, "edge_eV": {"r²SCAN, whole hole": 532.99, "r²SCAN, half a hole": 532.84, "LAK, whole hole": 533.03}, "mean_energy_eV": {"r²SCAN, whole hole": 539.59, "r²SCAN, half a hole": 540.15, "LAK, whole hole": 539.63}}, "change_from_the_perfect_film_eV": {"edge": {"r²SCAN, whole hole": 1.89, "r²SCAN, half a hole": 1.96, "LAK, whole hole": 2.0}, "mean energy": {"r²SCAN, whole hole": 1.2, "r²SCAN, half a hole": 1.68, "LAK, whole hole": 1.26}}, "run_times": ["r²SCAN ground state, with core levels and field gradients, in VASP, 2 runs (180 to 181 atoms): 792 to 919 s each on 16 vCPUs (AMD EPYC, Intel Xeon).", "r²SCAN single point with a core hole, and its absorption at that density, in VASP, 2 runs (180 to 181 atoms): 2,806 to 3,746 s each on 16 vCPUs (AMD EPYC, Intel Xeon).", "r²SCAN single point with half a core hole, and its absorption at that density, in VASP, 2 runs (180 to 181 atoms): 2,362 to 2,536 s each on 16 vCPUs (AMD EPYC, Intel Xeon).", "LAK single point with a core hole, and its absorption at that density, in VASP, 2 runs (180 to 181 atoms): 1,970 to 2,764 s each on 16 vCPUs (AMD EPYC).", "LAK ground state, with core levels and field gradients, in VASP, 2 runs (180 to 181 atoms): 604 to 625 s each on 16 vCPUs (AMD EPYC, Intel Xeon)."]}